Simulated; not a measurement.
{"formula": "Tl2U3TiO12", "space_group": "R-3m", "property": "refractive index and optical absorption", "method": {"name": "r²SCAN with spin–orbit coupling, by independent particles, with the shift that would give HSE06's gap without the coupling, and without excitons, local fields or phonons", "program": "dft", "known_error": "In our tests it missed 15 measured gaps of compounds of Tl, Pb or Bi by 0.4 eV on average, mostly too low, and eight refractive indices were 4% too high."}, "notes": ["Each transition is smeared by 0.1 eV, which limits how well an onset is placed.", "The remaining notes are on the crystal's structure and ground state.", "Where empty 5f levels set the gap, that in r²SCAN can be far narrower than a hybrid functional's, and we haven't tested it against measurement.", "With spin–orbit coupling a gap in r²SCAN is usually too narrow, so it needn't be nearer the real one than the gap without."], "caution": "Some of these results are doubtful; see the notes after them.", "values": {"refractive_index_at_long_wavelengths": 2.11, "electronic_permittivity": 4.44, "refractive_index_at_589_nm": 2.18, "refractive_index_at_589_nm_by_polarisation": {"across c": 2.17, "along c": 2.2}, "birefringence_at_long_wavelengths": 0.038, "birefringence_at_589_nm": 0.031, "abbe_number": 19, "onset_of_direct_absorption_at_1_per_μm_eV": 3.39, "onset_above_band_gap_eV": 0.37, "onset_of_direct_absorption_at_10_per_μm_eV": 4.16, "direct_absorption_at_589_nm_per_μm": 0, "efficiency_of_an_ideal_solar_cell_0.5_μm_thick_by_direct_absorption_percent": 1.7}, "structure": {"cell": {"a": 7.885, "c": 17.843}, "sites": [["Tl", "6c", 0, 0, 0.3394], ["U", "9d", 0.5, 0, 0.5], ["Ti", "3a", 0, 0, 0], ["O", "18h", 0.1184, 0.8816, 0.9387], ["O", "18h", 0.1232, 0.8768, 0.1985]], "relaxed_in": "r²SCAN", "starting_structure": "a calculated one from the Alexandria database"}, "ground_state": {"method": "r²SCAN", "program": "dft", "energy_above_hull_meV_per_atom": 62, "magnetic_order": "none"}, "notes_on_the_results": {"notes": ["Every transition is moved up by 1.60 eV, which without the coupling would make the least direct gap 3.66 eV, as in HSE06. The coupling narrows r²SCAN's least direct gap by 0.47 eV, to 1.59 eV, which the shift makes 3.19 eV. It narrows r²SCAN's band gap by 0.49 eV, and the same change turns the 3.51 eV in HSE06 into 3.02 eV.", "Some polarisation reaches 1 per μm at 3.36 eV, and at 3.51 eV all of them do, a spread of 0.15 eV. By axis, it is first reached at 3.36 eV across c and 3.51 eV along c.", "Up to 10 eV, the mean ε₂, smoothed by 0.1 eV, has peaks of 4.4 at 5.4 eV and 5.7 at 7.8 eV.", "Sunlight (AM1.5G) offers 1.7 mA/cm² above the band gap of 3.02 eV, of which a film 500 nm thick on a mirror, with no reflection at its front, absorbs 0.7 by direct transitions. With only the radiative loss of a perfect absorber with that gap, a film's efficiency would be 1.7%. That is as uncertain as the absorption near the edge.", "Without the coupling, by the same functional and shift, absorption would reach 1 per μm at 4.08 eV, which is 0.57 eV above its band gap of 3.51 eV; the spread between polarisations would be 0.13 eV; the index at 589 nm would be 2.18; the Abbe number would be 20.0; a film's efficiency would be 0.1%.", "With an empty 5f shell, the real absorption can begin far under HSE06's gap. UO₃'s begins about 1 eV under it (Wei et al., Chem. Sci. 16, 6744, 2025), and uranyl salts absorb from 2.5 eV (Skrodzki et al., Sci. Rep. 8, 11629, 2018), though our HSE06 gives UO₂F₂ a gap of 5.0 eV. The shift exceeds the unshifted direct gap with the coupling, so the strength of the absorption near the edge is uncertain. r²SCAN misplaces the f levels of uranium, so the transitions from or to them are unreliable."]}, "run_times": {"this_property": ["HSE06 single point with band energies (18 atoms, 3×3×3 k-mesh, bands at 4 k-points): 3.7 min on 16 vCPUs (Intel Xeon).", "r²SCAN+SOC single point with band energies (18 atoms, 3×3×3 k-mesh, with a search for the band edges over many further k-points): 9 s on 16 vCPUs (Intel Xeon).", "r²SCAN+SOC single point with independent-particle optics (18 atoms, 50 k-points, 3,200-point k-mesh for the optics, 210 empty bands): 41 min on 32 vCPUs (Intel Xeon).", "r²SCAN single point with independent-particle optics (18 atoms, 50 k-points, 3,200-point k-mesh for the optics, 181 bands): 82 s on 16 vCPUs (Intel Xeon).", "r²SCAN single point with independent-particle optics (18 atoms, 4×4×4 k-mesh, 181 bands, k·p interpolation between the k-points): 2.1 min on 4 vCPUs (Intel Xeon).", "Together these used 23 vCPU-hours."]}}